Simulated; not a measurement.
{"formula": "Nd3Ni13B2", "space_group": "P6/mmm", "property": "relaxed structure and ground state", "method": {"name": "BEEF-vdW", "program": "VASP 6.6.1", "in_general": "The crystal is relaxed with density functional theory in VASP, a plane-wave PAW code, using BEEF-vdW, a nonlocal van der Waals functional that was trained on molecules, solids and surfaces, with spin. DFT starts from a learned potential's guess (PET-MAD or PET-OMat) where that lies near the starting structure, and from the starting structure too where the guess goes far. A few collinear magnetic orders are tried wherever a moment survives, and the relaxation keeps the starting symmetry unless such an order lowers it. All this is at 0 K, for perfectly ordered crystals, without zero-point energy, spin–orbit coupling or a Hubbard U. VASP gives the energies, forces and stresses, and our own optimiser moves the atoms and the cell, with the stress corrected for the finite cutoff.", "caveats": ["Holding 4f in the core can leave false steps in formation energy against La and Lu, which keep it in the valence. We haven't measured them in BEEF-vdW. A frozen 4f shell overstates the lanthanides' contraction. In our r²SCAN tests against measured cells, insulators' volumes were typically 2% too large with Pr or Nd and 1 to 2% too small with Dy to Tm, against 0.5% too large with Y, La or Lu.", "Our PAW files hold the 4f electrons of Nd in the core, as those of a trivalent ion, so its 4f moments and levels are left out unless a method treats that shell by name."]}, "notes": ["Nd is calculated as trivalent, with its 4f electrons held in the core, so their moment and levels are left out.", "Holding 4f in the core can leave false steps in formation energy against La and Lu, which keep it in the valence. We haven't measured them in BEEF-vdW. A frozen 4f shell overstates the lanthanides' contraction. In our r²SCAN tests against measured cells, insulators' volumes were typically 2% too large with Pr or Nd and 1 to 2% too small with Dy to Tm, against 0.5% too large with Y, La or Lu."], "values": {"volume_Å3_per_atom": 13.61, "density_g_per_cm3": 8.25, "formation_energy_eV_per_atom": -0.371, "band_gap_eV": 0.0, "magnetic_order_without_4f_moments": "ferromagnetic", "net_spin_moment_without_4f_moments_μB_per_formula_unit": 1.36, "largest_atomic_spin_moment_without_4f_moments_μB": 0.31}, "structure": {"cell": {"a": 5.066, "c": 11.023}, "sites": [["Nd", "1a", 0, 0, 0], ["Nd", "2e", 0, 0, 0.328], ["Ni", "3g", 0.5, 0, 0.5], ["Ni", "4h", "1/3", "2/3", 0.3186], ["Ni", "6i", 0.5, 0, 0.1318], ["B", "2c", "1/3", "2/3", 0]], "relaxed_in": "BEEF-vdW", "starting_structure": "a measured one from the Crystallography Open Database", "before_relaxation": {"space_group": "P6/mmm", "cell": {"a": 5.005, "c": 10.904}, "sites": [["Nd", "1a", 0, 0, 0], ["Nd", "2e", 0, 0, 0.328], ["Ni", "3g", 0.5, 0, 0.5], ["Ni", "4h", "1/3", "2/3", 0.323], ["Ni", "6i", 0.5, 0, 0.134], ["B", "2c", "1/3", "2/3", 0]]}}, "measured": ["Measured at an unlisted temperature: a = 5.005 Å and c = 10.904 Å (Dopovidi Akademii Nauk Ukrains'koi RSR, Seriya A: Fiziko-Matematichni Ta Tekhnichni Nauki 43, 87, 1981; COD 1510785). The relaxed volume is 3.6% larger. In the measured cell, the relaxed fractional coordinates put every atom within 0.05 Å of its measured place."], "notes_on_the_results": {"notes": ["Relaxed Nd₃Ni₁₃B₂: space group P6/mmm, 18 atoms in the primitive cell, 13.61 Å³ per atom, 8.25 g/cm³", "Neighbours: Nd1 has 12 Ni at 2.92 Å, 6 B at 2.92 Å and 2 Nd at 3.62 Å. Nd2 has 18 Ni (6 at 2.93, 6 at 3.16 and 6 at 3.33 Å) and 2 Nd at 3.62 and 3.79 Å. Ni1 has 8 Ni (4 at 2.48 and 4 at 2.53 Å) and 4 Nd at 3.16 Å [icosahedron]. Ni2 has 9 Ni (3 at 2.48, 3 at 2.53 and 3 at 2.92 Å) and 3 Nd at 2.93 Å. Ni3 has 2 B at 2.06 Å (90° apart), 6 Ni at 2.53 Å and 4 Nd (2 at 2.92 and 2 at 3.33 Å) [1 more Ni at 2.91 Å]. B has 6 Ni at 2.06 Å and 3 Nd at 2.92 Å [BNi₆Nd₃ tricapped trigonal prism].", "Formation energy: −0.371 eV per atom, from double hcp Nd (space group P6_3/mmc), ferromagnetic fcc Ni (space group Fm-3m) and α-rhombohedral B (space group R-3m).", "Magnetism: undecided, since the lowest states are too close to rank with confidence. One has opposed spins and no net moment, and the results here are for another, which is ferromagnetic, with a net moment of 1.36 μB per formula unit (μ₀M = 0.064 T). The moments within atomic spheres, whose radii are about 0.4 of each atom's shortest bond and so grow with it, are Ni1 0.31, Ni2 0.18 μB. DFT often gives a metal weak moments that the real one lacks, so these may not be real. Nd's 4f moment is left out, since its 4f electrons are held in the core.", "No state is clearly lower than this one, of those found from 23 collinear starts. On the structure relaxed from parallel spins, rougher runs with fewer k-points give the states these energies in meV per magnetic atom, by the share of Ni2–Ni2 pairs that are opposed: all at 7.02 Å, −0.5; parallel, 0; no moments, +3.9. With the full k-points, and relaxed only where that promised a gain, the best other state lies 0.9 meV per magnetic atom lower. That is within these runs' error, and here parallel spins are shown. The atoms that count as magnetic here are 54% of the Ni.", "Band gap (BEEF-vdW): none, so it is a metal. The density of states at the Fermi level, averaged over about 0.1 eV, is 0.74 per eV per atom. Its spin polarisation is 41%, in favour of the minority spin."]}, "run_times": {"this_calculation": ["The learned potential PET-OMat, first guess at the structure, which DFT may not use (18 atoms): 7 s on 4 vCPUs (AMD EPYC).", "VASP, BEEF-vdW single point, 28 runs: from 82 s (18 atoms, 147 k-points, light settings) to 43 min (36 atoms, 96 k-points, spin-polarised, light settings) on 32 vCPUs, summing to 4.9 h.", "The learned potential PET-OMat, finite-difference Hessian to precondition DFT's relaxation (18 atoms): 9 s on 4 vCPUs (AMD EPYC).", "VASP, BEEF-vdW relaxation (18 atoms, 108 k-points, spin-polarised, 4 steps): 18 min on 32 vCPUs (AMD EPYC).", "VASP, BEEF-vdW single point with band energies (18 atoms, 256 k-points, bands at 72 k-points, spin-polarised): 24 min on 32 vCPUs (AMD EPYC).", "Together these used 179 vCPU-hours."]}}